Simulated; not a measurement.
{"material": "amorphous La oxynitride with 13% N", "nominal_atomic_percent": {"La": 41.52, "N": 7.6, "O": 50.88}, "how_its_cells_were_made": "The learned potential PET-MAD-S 1.6 cooled 6 melts of about 100 atoms (starting temperature 3800 to 4100 K) at 83 to 250 K/ps, with its pressure corrected to DFT's, to 45% of their starting temperature, and then to 300 K in a few ps. VASP, in r²SCAN+rVV10 without spin, then relaxed each glass's atoms and volume at 0 K. Springs kept the hot anions from pairing. So fast a quench leaves more disorder than a real glass has, and the composition may really crystallise or unmix.", "cell": "Number 6 of 6. One cell's values scatter about the glass's.", "atoms_in_the_cell": {"La": 42, "N": 8, "O": 51}, "structure": {"method": "A learned potential's quench, last relaxed in r²SCAN+rVV10 by our DFT code.", "cubic_cell_side_angstrom": 12.281, "positions_angstrom": {"La": [[11.31, 7.19, 1.44], [3.33, 7.03, 7.81], [0.19, 1.09, 5.42], [3.68, 3.34, 7.26], [2.11, 5.62, 4.85], [6.31, 9.55, 9.21], [5.75, 4.62, 4.56], [9.32, 4.0, 5.33], [6.86, 0.77, 6.22], [2.69, 3.42, 10.54], [8.7, 0.33, 11.47], [9.65, 10.08, 8.48], [1.59, 1.06, 0.54], [5.1, 7.61, 2.26], [6.47, 11.62, 2.85], [0.97, 9.5, 7.84], [9.47, 10.69, 5.09], [11.17, 3.6, 11.28], [7.73, 9.03, 0.22], [5.32, 9.11, 5.46], [3.21, 10.97, 2.93], [9.43, 6.73, 10.05], [3.39, 11.86, 6.55], [7.19, 3.27, 9.5], [11.29, 7.39, 5.47], [7.24, 6.47, 7.28], [2.51, 5.36, 1.2], [0.73, 0.61, 9.14], [4.56, 0.2, 9.94], [2.79, 9.27, 11.57], [11.6, 10.16, 11.32], [3.22, 2.3, 3.71], [11.88, 4.04, 3.02], [5.59, 5.79, 11.15], [5.46, 2.19, 0.46], [9.6, 1.21, 2.59], [0.09, 4.32, 7.5], [8.39, 7.49, 3.66], [8.52, 4.71, 1.34], [0.56, 6.67, 10.25], [11.6, 10.44, 2.28], [9.73, 1.43, 8.18]], "N": [[1.93, 3.34, 5.45], [7.97, 2.87, 7.08], [10.6, 8.74, 3.61], [11.1, 5.25, 9.34], [8.77, 11.81, 7.09], [3.55, 1.4, 11.67], [0.66, 2.08, 10.99], [11.82, 2.03, 7.48]], "O": [[6.75, 7.86, 10.9], [11.08, 9.41, 6.69], [7.75, 3.97, 3.54], [4.98, 11.34, 4.75], [3.87, 7.19, 0.32], [0.61, 8.21, 12.15], [1.25, 7.2, 6.6], [11.25, 8.57, 9.67], [2.21, 0.22, 4.34], [7.53, 5.55, 9.36], [10.37, 3.13, 1.34], [8.99, 6.39, 5.71], [1.31, 10.72, 10.14], [3.02, 1.35, 8.44], [1.59, 2.98, 2.06], [4.94, 2.45, 5.46], [4.9, 4.13, 9.36], [2.11, 4.94, 8.6], [10.76, 2.46, 4.28], [6.19, 6.96, 4.55], [1.09, 11.67, 7.04], [1.57, 10.87, 1.22], [3.79, 8.82, 3.69], [5.48, 11.7, 7.78], [4.17, 5.44, 6.22], [9.28, 2.32, 10.39], [4.61, 10.25, 10.57], [10.07, 5.74, 2.87], [4.1, 4.23, 12.26], [6.92, 4.12, 11.96], [8.09, 0.27, 4.2], [5.86, 9.69, 1.59], [4.47, 0.66, 2.29], [10.48, 11.97, 0.87], [10.11, 5.86, 12.17], [6.49, 1.28, 10.75], [7.46, 9.61, 4.35], [10.72, 11.83, 9.73], [11.65, 5.05, 5.36], [0.89, 6.09, 2.83], [5.52, 7.95, 7.64], [8.12, 10.47, 10.59], [10.1, 9.0, 0.55], [7.32, 6.94, 1.56], [2.36, 8.02, 9.61], [11.09, 11.95, 3.85], [3.18, 9.58, 6.88], [8.28, 8.17, 8.3], [3.91, 4.9, 3.23], [1.05, 4.96, 11.75], [7.57, 0.77, 1.25]]}}, "density": {"method": "The volume that VASP's r²SCAN+rVV10 gave after the learned potential's quench.", "known_error": "It was 4% from the measured density (root mean square) in 45 oxide glasses and dense films.", "g_per_cm3": 6.06}, "thermal_conductivity": {"method": "Calculated by the harmonic theory of Allen and Feldman, in r²SCAN+rVV10 without spin, by our plane-wave PAW DFT code. That relaxed the cell's atoms again at its volume, to 0.003 eV/Å, and found its force constants by perturbation theory, at 500 eV and Γ. They were interpolated to 4×4×4 wavevectors, with the long-ranged forces of the Born charges. A mode's diffusivity sums its couplings to the others by the heat flux, and we gave that sum's delta function a Gaussian's standard deviation of 0.75 meV, which is four spacings of the lower half of the modes. The modes have Bose–Einstein statistics, and the structure is frozen at every temperature. Anharmonicity, the long free paths of sound waves, any electrons' heat and a film's interfaces are left out.", "known_error": "It usually reads low, and it failed its check on films. For about 55 bulk oxide glasses at room temperature, it gave a median 0.8 of the measured value, and 0.65 to 1.1 for eight in ten. About a quarter of those were measured as diffusivities, which we multiplied by our own heat capacities. For 19 oxide and nitride films the median was 0.8 too, but that range was 0.5 to 1.6, and it predicted the changes between one laboratory's films no better than assuming none. In–Zn and In–Ga–Zn oxides read 0.45 to 0.75, and no oxide of Hf or Zr could be checked. Other temperatures are nearly unchecked, and the cold values can be much lower still, as Si₃N₄'s was at 100 K.", "at_300_k_w_per_m_k": 0.671, "along_x_y_and_z_at_300_k_w_per_m_k": [0.67, 0.669, 0.674], "by_temperature_w_per_m_k": {"100 K": 0.423, "150 K": 0.535, "200 K": 0.603, "250 K": 0.644, "300 K": 0.671, "400 K": 0.701, "500 K": 0.716, "600 K": 0.725}}, "dielectric_response": {"method": "Perturbation theory in r²SCAN+rVV10 by our DFT code, on a shifted 2×2×2 mesh, with the ions' part from the harmonic modes at Γ. One soft mode can dominate that part in a cell.", "known_error": "These weren't themselves checked against measurements. In 356 oxide cells both constants were a median 2% above those of a method in VASP, whose static constant erred by about 25% against measured oxides. That one was 1.6 to 1.8 times too high for five of nine films with much La or Zr, and only 0.4 to 0.6 of the four highest measured constants, those of Nb₂O₅, SrTa₂O₆, LaLuO₃ and a bismuth borate.", "electronic_dielectric_constant": 4.68, "static_dielectric_constant": 24.8, "mean_born_charges_e": {"La": 3.97, "N": -3.44, "O": -2.73}}, "notes_on_the_results": {"remarks": ["1 of the 6 melts showed Bragg peaks at first, and ended amorphous only when cooled again, faster."]}, "run_times": ["r²SCAN+rVV10 relaxation, perturbation theory with a field and Allen–Feldman sums in our DFT code (101 atoms): 1,001 s on 16 vCPUs (AMD EPYC)."]}